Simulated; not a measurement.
{"formula": "Nb2Se9", "space_group": "P-1", "property": "point defect", "of": {"defect": "N on Se's site", "site": ["Se", "2i", 0.0759, 0.8405, 0.1747]}, "method": {"name": "r²SCAN+rVV10 supercell at one k-point, searched from several starting structures in PBEsol, corrected for its size, and set against HSE06's band edges", "program": "VASP 6.6.1, with our DFT code for the band edges and the permittivity, and pydefect 0.10.1 for the correction", "known_error": "Twenty-four acceptors' levels were 0.26 eV from measured ones on average, and mostly too deep; formation energies were 0.5 eV off for Schottky and Frenkel pairs, nearly all in halides, and a like calculation of neutral oxygen vacancies was 0.8 eV off."}, "notes": ["N₂ is taken as no richer than at 1000 K and 1 bar, and all else is at 0 K.", "Only the nearest neighbours are listed, so longer bonds may be left out."], "caution": "The crystal's structure or ground state is in some doubt; see the notes after the results.", "structure": {"cell": {"a": 8.213, "b": 8.351, "c": 8.464, "alpha": 98.83, "beta": 94.66, "gamma": 91.96}, "sites": [["Nb", "2i", 0.0838, 0.1375, 0.1023], ["Nb", "2i", 0.4109, 0.4022, 0.3626], ["Se", "2i", 0.0515, 0.5936, 0.7793], ["Se", "2i", 0.0759, 0.8405, 0.1747], ["Se", "2i", 0.1089, 0.2878, 0.4146], ["Se", "2i", 0.1666, 0.0258, 0.8104], ["Se", "2i", 0.2303, 0.4265, 0.0884], ["Se", "2i", 0.311, 0.6824, 0.5046], ["Se", "2i", 0.4046, 0.0954, 0.1913], ["Se", "2i", 0.4646, 0.3039, 0.6445], ["Se", "2i", 0.4734, 0.6889, 0.917]], "relaxed_in": "r²SCAN+rVV10", "starting_structure": "a calculated one from the Materials Project"}, "values": {"host_band_gap_eV": 1.48, "stable_charges": [1, 0, -1], "transition_levels": [{"charges": "+1/0", "above_valence_band_eV": 0.43, "below_conduction_band_eV": 1.05}, {"charges": "0/-1", "above_valence_band_eV": 1.04, "below_conduction_band_eV": 0.44}], "formation_energy_with_fermi_level_at_valence_band_top_eV": {"+1": 2.35, "0": 2.78, "-1": 3.82}, "formation_energy_with_fermi_level_in_mid_gap_eV": 2.78, "growth_for_these_energies": {"favours_the_defect": "most", "chemical_potentials_from_elements_at_0_K_eV": {"N": -1.03, "Se": -0.02}, "in_equilibrium_with": ["N₂ gas at 1000 K and 1 bar", "solid NbSe₃ from the Materials Project"]}, "unpaired_electrons": {"+1": 0, "0": 1, "-1": 0}, "capture_of_a_carrier": {"charge_before": -1, "captures": "hole", "zero_phonon_line_eV": 1.04, "relaxation_energy_eV": 0.33, "mean_phonon_energy_meV": 39, "huang_rhys_factor": 8.5, "classical_barrier_to_nonradiative_capture_eV": 0.38, "emission_peak_if_radiative_eV": 0.71, "emission_width_at_300_K_eV": 0.33}}, "ground_state": {"method": "r²SCAN+rVV10", "program": "our DFT code", "energy_above_hull_meV_per_atom": 0, "magnetic_order": "none"}, "notes_on_the_results": {"notes": ["Charges from +1 to −1 were calculated, in a supercell of 66 atoms whose images lie 11.9 Å apart. There, at one mean-value k-point, away from Γ, VASP relaxed nine defect structures with PBEsol, and then, with r²SCAN+rVV10, the best at each charge that the defect held. A relaxation stops, often at its first step in the second functional, once it is predicted to gain under 4 meV more in the first or 8 meV in the second, and that gain is counted. One that runs out of steps may have up to 50 meV left. The size correction (after Kumagai and Oba) uses a static permittivity of 7 to 22 by axis. Of three sites it is on the one that is lowest at a charge of −1, by 0.05 and 0.24 eV in PBEsol. Its other charges were started only there, and on another site its levels may differ. Of the nine sites that Se has, only three were calculated.", "Aligned by the mean electrostatic potential, HSE06's valence-band top lies 0.30 eV below r²SCAN+rVV10's, and its conduction-band bottom 0.30 eV above r²SCAN+rVV10's, whose gap is 0.89 eV with the supercell's settings. Unless it is said below, a deep level stays put while those edges move, so its depth changes by that edge's shift.", "At a charge of −1, it has 1 Se at 1.85 Å and 2 Nb at 2.12 to 2.15 Å, where Se had 1 Se at 2.32 Å and 2 Nb at 2.64 Å, and lies 0.6 Å off the site. At a charge of 0, with one unpaired electron and 82% of the atoms' spin on two Nb, it has 1 Se at 1.87 Å and 2 Nb at 2.08 to 2.11 Å, where Se had 1 Se at 2.32 Å and 2 Nb at 2.64 Å, and lies 0.7 Å off the site. At a charge of +1, it has 1 Se at 1.90 Å and 2 Nb at 2.02 to 2.06 Å, where Se had 1 Se at 2.32 Å and 2 Nb at 2.64 Å, and lies 0.9 Å off the site.", "At a charge of −1 the defect can capture a hole from the valence-band top, which frees 1.04 eV. The atoms then move, by 2.3 amu^½ Å in mass-weighted distance, and give 0.33 eV to phonons, so the emission peaks at 0.71 eV. Of that relaxation, 0.06 eV is the correction for the cell's size, mostly for the ions' polarisation beyond it. The motion and its forces are only those within the cell. By the forces that set off that motion, the phonons' mean energy is 39 meV, and so the Huang–Rhys factor is 8.5. That makes the band 0.27 eV wide at half its height in the cold, and 0.33 eV at 300 K. The two states' parabolas cross 0.38 eV up, which is the classical barrier to capture without light. Any error in HSE06's gap passes into these energies. Stiff modes rule the phonons' mean energy, so the Huang–Rhys factor is a lower bound. In our tests in GaN, this method's emission peaks were 0.15 to 0.9 eV too low.", "The remaining notes are on the crystal's structure and ground state.", "At its size, the gap in r²SCAN+rVV10 is typically 20 to 40% too narrow, by our tests, and can be under half the real one."]}, "run_times": {"this_property": ["Our DFT code, r²SCAN single point, 2 runs (22 atoms): 9 s (3×3×3 k-mesh) and 18 s (80 k-points) on 16 vCPUs (AMD EPYC).", "Our DFT code, r²SCAN single point with band energies, 4 runs (22 atoms): from 10 s (36 k-points, bands at 4 k-points) to 52 s (48 k-points, bands at 151 k-points) on 16 vCPUs (AMD EPYC), summing to 1.9 min.", "Our DFT code, HSE06 single point with band energies (22 atoms, 24 k-points, bands at 3 k-points): 6.0 min on 32 vCPUs (AMD EPYC).", "Our DFT code, r²SCAN DFPT Γ-point phonons, permittivity and Born charges with their ground state (22 atoms, 48 k-points, further k-points of its own for the field's response): 6.9 min on 16 vCPUs (AMD EPYC).", "pydefect, finite-size charge corrections, 9 runs: 2 to 3 s each on 4 vCPUs (AMD EPYC), summing to 21 s.", "Its runs, timed or not, include those on the perfect crystal, and any on an element, but not those behind its hull of competing phases."]}}